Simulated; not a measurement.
{"reaction": "TaCl4(NHiPr) → TaCl4 + NHiPr", "what": "Loss of NHiPr from tetrachloro(isopropylamido)tantalum as a radical, in the gas", "ligands": {"NHiPr": "isopropylamido"}, "about": "Each species is calculated as one uncharged molecule in vacuum, in its lowest form found, whatever its form in a real solid, liquid or vapour. Molecules are chosen to fill series, and some have never been made.", "series": ["Loss of X from TaCl4X as a radical, in the gas"], "method": {"program": "The DFT code, in Gaussian basis sets, with all electrons and scalar relativity (X2C).", "structures": "Shapes, conformers and spins were searched with the learned potential OrbMol-v2. The lowest few of each spin were then relaxed in PBE0-D3(BJ), which also gave the harmonic vibrations. That used x2c-TZVPPall on C and H, and the energies' basis on other atoms.", "energies": "Single points on those structures, each with a search for lower electronic states, in x2c-TZVPPall (quadruple zeta from K on) with added diffuse functions, and with no counterpoise correction. Open shells are unrestricted, and so is a singlet where that lowers it. Each species has the spin that is lowest in ωB97M-V, which is the main method. ωB97M(2) is a double hybrid. Its second-order term can fail badly for a partly filled d shell, above all in the first row.", "CCSD(T)": "On restricted Hartree–Fock orbitals, in x2c-TZVPPall, plus MP2's change on going to x2c-QZVPPall with added diffuse functions. Hf to Hg instead have cc-pwCVTZ-PP and cc-pwCVQZ-PP, with core potentials. The valence is correlated, with any shells just under it, and the rest is frozen. It isn't extrapolated to a complete basis.", "thermal_terms": "An ideal gas at 1 bar, of rigid rotors with PBE0-D3(BJ)'s unscaled harmonic vibrations. The entropy of modes under about 100 cm⁻¹ is damped by Grimme's formula. Only one conformer counts, so entropies and free energies of floppy molecules are rough. All the methods share these terms, and the spin–orbit shift.", "charges_and_bond_orders": "Intrinsic charges and spin populations come from the DFT code's own form of intrinsic atomic orbitals, and bond orders are Wiberg–Mayer indices in similar orbitals.", "spin_orbit_coupling": "Its shift is that of self-consistent two-component PBE0, in a triple-zeta basis with spin–orbit core potentials on heavy atoms. A light degenerate radical has its first-order lowering instead, and a free F, Cl or Br atom has its hydride's shift plus that lowering (an atom's from the DFT code's built-in PBE atom)."}, "check_against_measurements": "This reaction counts as unchecked, as the check had too few cases like it. On 30 measured transition metals' bond enthalpies (nearly all to F, Cl or methyl, and none of them to Zr or Hf), ωB97M-V is off by a mean of 18 kJ/mol (4.8%), and passes the marks that were set beforehand.", "check_of_the_search": "Of 139 random reactions that were searched again, with 2.5 times the effort and other random starts, 0 of 263 species and 2 of 32 saddles came out over 4 kJ/mol lower. The largest fall in a barrier was 41 kJ/mol (13%). The reaction enthalpies moved by a mean of 0.1 kJ/mol (0.04%). That leaves out 1 whose repeat hadn't ended.", "products_less_reactants": {"enthalpy_at_298_K_kJ_per_mol": {"ωB97M-V": 328.5, "PBE0-D3(BJ)": 329.0, "r²SCAN-D4": 326.8, "ωB97M(2)": 349.6, "CCSD(T)": 346.9}, "agreement": "The 5 values agree on its sign. They span 23 kJ/mol, or 7% of ωB97M-V's.", "its_parts_kJ_per_mol": {"ωB97M-V electronic energy": 343.2, "spin–orbit shift": -2.8, "PBE0-D3(BJ) zero-point energy": -13.0, "heating to 298 K": 1.1}, "PBE0-D3(BJ)_entropy_at_298_K_J_per_mol_K": 192, "ωB97M-V_Gibbs_energy_at_1_bar_kJ_per_mol": {"298 K": 271, "500 K": 231, "700 K": 191}, "D3(BJ)_dispersion's_part_of_PBE0's_value_kJ_per_mol": 19.6}, "the_broken_bond_in_PBE0-D3(BJ)": {"ligand": "NHiPr", "distances_Å": {"Ta–N": 1.926}, "bond_order": 1.2, "relaxed_force_constant_N_per_m": 390, "ligand's_intrinsic_charge_e": -0.1, "ligand's_Bader_charge_e": -0.36, "electronic_energy_to_part_the_unrelaxed_fragments_kJ_per_mol": 426, "their_relaxation_afterwards_kJ_per_mol": {"the rest": -78, "the ligand": -5}}, "ceilings_on_the_rate": {"method": "A rough ceiling, as no path was searched: the equilibrium constant, times the rate at which the two products would rejoin if every collision of hard spheres 5 Å across did so, and at most kT/h. A barrier to rejoining, a change of spin or the need to line up makes the real rate lower, perhaps by powers of ten. It's the forward rate alone, in the high-pressure limit, so a small molecule at a reactor's pressure can be far slower, and a surface far faster. The rates aren't checked against measurements, and an error of 10 kJ/mol changes one 8-fold at 300 °C. The methods share their entropies, whose error can be tenfold too, and isn't in the spread.", "200 °C": {"log10_of_the_rate_per_s": {"ωB97M-V": -16.4, "PBE0-D3(BJ)": -16.4, "r²SCAN-D4": -16.2, "ωB97M(2)": -18.7, "CCSD(T)": -18.4}, "spread_across_methods_in_powers_of_ten": 2.5, "in_ωB97M-V": {"set_by": "the products' parting", "ΔH_kJ_per_mol": 327, "log10_of_the_prefactor_of_exp(−ΔH/RT)_per_s": 19.7}}, "300 °C": {"log10_of_the_rate_per_s": {"ωB97M-V": -10.0, "PBE0-D3(BJ)": -10.1, "r²SCAN-D4": -9.9, "ωB97M(2)": -12.0, "CCSD(T)": -11.7}, "spread_across_methods_in_powers_of_ten": 2.1, "in_ωB97M-V": {"set_by": "the products' parting", "ΔH_kJ_per_mol": 326, "log10_of_the_prefactor_of_exp(−ΔH/RT)_per_s": 19.6}}, "400 °C": {"log10_of_the_rate_per_s": {"ωB97M-V": -5.6, "PBE0-D3(BJ)": -5.6, "r²SCAN-D4": -5.5, "ωB97M(2)": -7.2, "CCSD(T)": -7.0}, "spread_across_methods_in_powers_of_ten": 1.8, "in_ωB97M-V": {"set_by": "the products' parting", "ΔH_kJ_per_mol": 324, "log10_of_the_prefactor_of_exp(−ΔH/RT)_per_s": 19.6}}}, "species": [{"species": "TaCl4(NHiPr)", "name": "tetrachloro(isopropylamido)tantalum", "formula": "C3H8Cl4NTa", "spin": "singlet", "starts_relaxed": {"by the learned potential": 32, "by DFT, until clearly higher": 1}, "in_PBE0-D3(BJ)": {"bonds_to_the_centre": [{"ligand": "Cl", "count": 2, "distances_Å": {"Ta–Cl": 2.294}, "bond_order": 0.96, "relaxed_force_constant_N_per_m": 233, "ligand's_intrinsic_charge_e": -0.31}, {"ligand": "Cl", "count": 1, "distances_Å": {"Ta–Cl": 2.318}, "bond_order": 0.94, "relaxed_force_constant_N_per_m": 216, "ligand's_intrinsic_charge_e": -0.31}, {"ligand": "Cl", "count": 1, "distances_Å": {"Ta–Cl": 2.331}, "bond_order": 0.9, "relaxed_force_constant_N_per_m": 206, "ligand's_intrinsic_charge_e": -0.34}, {"ligand": "NHiPr", "count": 1, "distances_Å": {"Ta–N": 1.926}, "bond_order": 1.2, "relaxed_force_constant_N_per_m": 390, "ligand's_intrinsic_charge_e": -0.1}], "angles_degrees": {"Cl–Ta–Cl": [91, 126, 177], "Cl–Ta–N": [88, 89, 117]}, "centre's_charge_e": {"intrinsic": 1.38, "Bader": 2.64}, "dipole_moment_D": 3.62, "highest_filled_level_eV": -8.16, "orbital_gap_eV": 4.97, "zero_point_energy_kJ_per_mol": 304.2, "entropy_at_298_K_J_per_mol_K": 502, "strongest_harmonic_infrared_bands_[cm⁻¹,km/mol]": [[358, 169], [391, 134], [569, 63], [1134, 131], [1396, 88]], "atoms_Å": "Ta 0.000 0.000 0.000; Cl -0.461 1.564 1.614; Cl 1.175 0.365 -1.937; Cl -1.987 0.490 -1.089; Cl 1.963 -0.609 1.101; C -1.636 -3.404 -1.244; C -1.858 -2.561 0.001; C -2.238 -3.404 1.205; N -0.653 -1.785 0.308; H -0.819 -4.113 -1.091; H -2.537 -3.970 -1.485; H -1.387 -2.772 -2.097; H -2.655 -1.844 -0.196; H -3.154 -3.960 1.004; H -1.453 -4.129 1.436; H -2.399 -2.779 2.085; H 0.035 -2.373 0.767"}}, {"species": "TaCl4", "name": "tantalum tetrachloride", "formula": "Cl4Ta", "spin": "doublet", "⟨S²⟩_in_ωB97M-V": 0.752, "starts_relaxed": {"by the learned potential": 16, "by DFT, until clearly higher": 5}, "in_PBE0-D3(BJ)": {"bonds_to_the_centre": [{"ligand": "Cl", "count": 4, "distances_Å": {"Ta–Cl": 2.266}, "bond_order": 1.06, "relaxed_force_constant_N_per_m": 278, "ligand's_intrinsic_charge_e": -0.29}], "angles_degrees": {"Cl–Ta–Cl": [103, 124]}, "centre's_charge_e": {"intrinsic": 1.15, "Bader": 2.23}, "centre's_intrinsic_spin_population": 0.91, "dipole_moment_D": 0.0, "highest_filled_level_eV": -5.84, "orbital_gap_eV": 2.72, "zero_point_energy_kJ_per_mol": 12.6, "entropy_at_298_K_J_per_mol_K": 382, "strongest_harmonic_infrared_bands_[cm⁻¹,km/mol]": [[107, 7], [392, 58], [406, 204]], "atoms_Å": "Ta 0.000 0.000 0.000; Cl 0.661 -1.938 -0.971; Cl 1.082 1.975 -0.246; Cl 0.254 -0.437 2.209; Cl -1.998 0.399 -0.992"}}, {"species": "NHiPr", "name": "isopropylaminyl radical", "formula": "C3H8N", "smiles": "CC(C)[NH]", "spin": "doublet", "⟨S²⟩_in_ωB97M-V": 0.754}], "run_times": ["search over shapes, conformers and spins, with the learned potential OrbMol-v2, 3 runs (5 to 17 atoms): 19 to 187 s each on 4 vCPUs (AMD EPYC).", "PBE0-D3(BJ) relaxations and vibrations, in the DFT code (17 atoms): 610 s on 8 vCPUs (AMD EPYC).", "single points in four functionals, with PBE0's charges and bond orders, in the DFT code (17 atoms): 285 s on 8 vCPUs (Intel Xeon).", "PBE0-D3(BJ) relaxations and vibrations, in the DFT code, 2 runs (5 to 12 atoms): 43 to 1,761 s each on 4 vCPUs (AMD EPYC).", "single points in four functionals, with PBE0's charges and bond orders, in the DFT code, 2 runs (5 to 12 atoms): 61 to 140 s each on 4 vCPUs (AMD EPYC).", "PBE0 single points without and with spin–orbit coupling, in the DFT code (17 atoms): 36 s on 8 vCPUs (Intel Xeon).", "CCSD(T) in a triple-zeta basis, and MP2 in a quadruple-zeta one, in the DFT code (17 atoms): 572 s on 32 vCPUs (AMD EPYC).", "PBE0 single points without and with spin–orbit coupling, in the DFT code, 2 runs (5 to 12 atoms): 42 to 47 s each on 4 vCPUs (AMD EPYC).", "CCSD(T) in a triple-zeta basis, and MP2 in a quadruple-zeta one, in the DFT code (5 atoms): 214 s on 16 vCPUs (AMD EPYC).", "CCSD(T) in a triple-zeta basis, and MP2 in a quadruple-zeta one, in the DFT code (12 atoms): 126 s on 8 vCPUs (AMD EPYC).", "PBE0-D3(BJ) single points of the two unrelaxed fragments, in the DFT code (5 atoms): 18 s on 8 vCPUs (AMD EPYC)."]}